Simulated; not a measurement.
{"formula": "SrCaY2Se4", "space_group": "P2/m", "property": "optical response and colour of a metal", "method": {"name": "r²SCAN+rVV10", "program": "dft", "known_error": "In our tests on 21 metals, its reflectance near 633 nm missed the measured one by 4 percentage points in the median, but by 19 to 28 in copper, TiN and AuAl₂, and in an earlier test by 38 in VN."}, "notes": ["The spectrum is that of independent particles, without local fields or spin–orbit coupling. The free electrons' damping isn't calculated, but taken as 0.1 eV. The transitions between bands are smeared by 0.1 eV, and their lifetimes, which would smooth peaks and dips, are left out.", "A reflectance is a flat surface's at normal incidence, and the colour is that of its mirror reflection in daylight. They and ε are means over polarisations. The film is free-standing and has that mean ε, and the sunlight is AM1.5G. The sphere is far smaller than the wavelength, and a value for a range is a mean over photon energy. The dip is the lowest clear local minimum from 390 to 750 nm, and its place is only rough.", "The lowest plasmon is taken as the first energy at which ε₁ rises through zero with an ε₂ under 2, or under 5 if that zero is sharp. The strongest peak of energy loss can lie far higher."], "structure": {"cell": {"a": 7.159, "b": 4.131, "c": 7.292, "beta": 109.16}, "sites": [["Sr", "1a", 0, 0, 0], ["Ca", "1e", 0.5, 0.5, 0], ["Y", "1f", 0, 0.5, 0.5], ["Y", "1g", 0.5, 0, 0.5], ["Se", "2m", 0.2528, 0, 0.7413], ["Se", "2n", 0.2601, 0.5, 0.2633]], "relaxed_in": "r²SCAN+rVV10", "starting_structure": "a calculated one from the Alexandria database"}, "values": {"unscreened_plasma_energy_of_free_electrons_eV": 4.32, "least_unscreened_plasma_energy_over_polarisations_eV": 3.58, "polarisation_of_plasmon_and_onset": "in the direction in which the crystal conducts best", "lowest_plasmon_eV": 1.98, "interband_onset_eV": null, "width_of_clear_window_above_plasmon_eV": 1.54, "reflectance_percent": {"450 nm": 9, "550 nm": 5, "633 nm": 22, "650 nm": 29}, "permittivity_at_633_nm": {"ε1": -0.08, "ε2": 1.4}, "dip_in_reflectance": {"wavelength_nm": 550, "reflectance_percent": 5}, "interband_ε2": {"0.5 eV": 0.67, "0.75 eV": 0.48, "1 eV": 8.1, "1.25 eV": 3.8, "1.5 eV": 1.9, "2 eV": 1.1, "3 eV": 0.78, "5 eV": 5.3}, "plasmonic_quality_−ε1/ε2_at_633_nm": 0.06, "colour_CIELAB": {"L*": 34, "a*": 27, "b*": -4, "C*": 28}, "sunlight_absorbed_by_an_opaque_piece_percent": 54, "daylight_through_a_10_nm_film_percent": 88, "width_of_hyperbolic_range_eV": 0.0, "absorption_of_a_small_sphere_in_water_um2_per_um3": {"400 to 700 nm": 11, "700 to 1350 nm": 34}, "mean_interband_ε2_from_800_to_2500_nm": 3.1}, "ground_state": {"method": "r²SCAN+rVV10", "program": "dft", "energy_above_hull_meV_per_atom": 28, "magnetic_order": "none"}, "notes_on_the_results": {"notes": ["The free electrons' plasma energy is 4.32 eV (4.6 along a, 4.6 along b and 3.6 perpendicular to the ab plane). The plasmon is given for light polarised in the direction in which the crystal conducts best. With the transitions between bands, the lowest plasmon lies at 1.98 eV, where that polarisation's ε₁ rises through zero and ε₂, with the free electrons' part, is 0.89.", "Up to 8 eV, the mean ε₂ of the transitions between bands has local peaks of 8.2 at 1.0 eV and 8.5 at 6.4 eV. For light polarised in the direction in which the crystal conducts best, the ε₂ of the transitions between bands is already over 1 at 0.3 eV, the lowest energy that is looked at, so no onset is given. But it falls under 1 higher up. Counting only energies below 5 eV, it stays there longest from 1.34 eV, and that stretch ends at 3.52 eV. It stays under 1 from the plasmon up to 3.52 eV, which is a clear window of 1.54 eV.", "Between 0.5 and 5 eV, a small sphere of it in water absorbs with its most prominent peak at 1.59 eV, where its cross-section for each volume is 110 μm² per μm³ and ε is −3.4 + 1.2i for the polarisation that absorbs most. The sphere's plasmon needs ε₁ near −3.5 and a small ε₂.", "From 7.18 eV to 7.77 eV, ε₁ is negative for one polarisation and positive for another, and that is the widest of several such stretches. But to count as hyperbolic it has to be larger in size than ε₂ in both, and no such range is 0.05 eV wide. Within that stretch it comes nearest at 7.60 eV, where ε is −0.96 + 5.8i along b and 0.43 + 6.6i perpendicular to the ab plane."]}, "run_times": {"this_property": ["r²SCAN+rVV10 single point with independent-particle optics (8 atoms, 288 k-points, 72-point k-mesh for the optics, 131 bands, k·p interpolation between the k-points): 32 s on 16 vCPUs (AMD EPYC)."]}}